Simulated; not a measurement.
{"formula": "YCo3O6", "space_group": "C2/m", "property": "point defect", "of": {"defect": "Y vacancy"}, "method": {"name": "HSE06 supercell at one k-point, with the atoms held where r²SCAN left them after a search in PBEsol, and corrected for its size", "program": "VASP 6.6.1, with our DFT code for the band gap and the permittivities, and pydefect 0.10.1 for the correction"}, "notes": ["Charges from +1 to −3 were calculated, in a supercell of 80 atoms whose images lie 9.8 Å apart. There, at one mean-value k-point, away from Γ, VASP relaxed 31 defect structures with PBEsol, and then, with r²SCAN, the best at each charge that the defect held. A relaxation stops, often at its first step in the second functional, once it is predicted to gain under 4 meV more in the first or 8 meV in the second, and that gain is counted. One that runs out of steps may have up to 50 meV left. The size correction (after Kumagai and Oba) uses a static permittivity of 11.2 to 11.6 by axis.", "At a charge of −1 or above, the vacancy's holes can bond the anions around it in many ways. So further starting structures brought those anions together, or moved one towards the empty site. The most promising new structures, if any, were also relaxed in r²SCAN, and count where it finds them clearly lower. A still lower one isn't ruled out. This method has missed carriers that trap themselves on low-spin Co in its oxides, so it may miss one on Co here, and a level near a band edge may in truth be deeper.", "HSE06 may make the gap of a non-magnetic compound of Co far too wide, as it does pyrite's by over 1 eV, so levels may lie nearer one edge or both than is given.", "The remaining notes are on the crystal's structure and ground state.", "The gap in r²SCAN is typically 20 to 30% too narrow, by our tests."], "caution": "Some of these results are doubtful; see the notes after them.", "values": {"host_band_gap_eV": 4.17, "stable_charges": null, "transition_levels": [{"charges": "+1/0", "above_valence_band_eV": null, "below_conduction_band_eV": null}, {"charges": "0/-1", "above_valence_band_eV": null, "below_conduction_band_eV": null}, {"charges": "-1/-3", "above_valence_band_eV": null, "below_conduction_band_eV": null}]}, "structure": {"cell": {"a": 4.881, "b": 8.448, "c": 5.452, "beta": 107.28}, "sites": [["Y", "2a", 0, 0, 0], ["Co", "2d", 0, 0.5, 0.5], ["Co", "4h", 0, 0.1682, 0.5], ["O", "4i", 0.2277, 0, 0.6907], ["O", "8j", 0.2319, 0.3345, 0.6928]], "relaxed_in": "r²SCAN", "starting_structure": "a guess, made by putting other elements into another crystal's structure, and relaxing or resizing it with learned potentials"}, "ground_state": {"method": "r²SCAN", "program": "our DFT code", "energy_above_hull_meV_per_atom": 5, "magnetic_order": "none"}, "notes_on_the_results": {"notes": ["VASP then ran HSE06 on four of the defect's structures and on the perfect cell, with the atoms held. Those are the states that were stable in r²SCAN or might become so, and the hybrid hasn't tested any other charge. The valence-band top is the perfect cell's highest level, moved by r²SCAN's step from its k-point to the true top, and the gap of 4.2 eV is HSE06's by our DFT code.", "The study in r²SCAN has these doubts. The energy at a charge of +1 turns on whether one of its orbitals shifts with a band edge from r²SCAN to HSE06, so neither that nor its levels are settled. A separate search, for the crystal's doping limits, found this defect lower, with a formation energy at the valence-band top of 6.17 eV at a charge of −2. So which charges are stable isn't settled, nor is any level or energy that this undercuts. Whether a charge more positive than −2 is stable isn't known, since that turns on an energy that this method can't give. The hybrid ran only on its structures, so a level beside a charge of −1, −2 and −3 isn't settled here either.", "As the Fermi level rises through the gap, the defect's charge seems to go from +1 to 0, then −1, then −3. (+1/0) isn't settled, and came out 0.91 eV above the valence-band top and 3.26 eV below the conduction-band bottom. (0/−1) isn't settled, and came out 1.04 eV above the valence-band top and 3.13 eV below the conduction-band bottom. (−1/−3) isn't settled: at a charge of −2, the search for a trapped hole found only one that has at most a quarter of its orbital on any one atom, and whose depth this method can't give. Such a carrier can still be a small polaron that one atom shares with its neighbours. By r²SCAN or r²SCAN+rVV10, with the self-interaction taken out, most that we examined had over two thirds of their orbital on seven atoms. Whatever that state's energy, the charges −1 and −3 cross 1.69 eV above the valence-band top and 2.48 eV below the conduction-band bottom. The charge of −1 may not be stable at all, since the state at a charge of −2 may lie lower.", "Counting from the valence-band top, the study from r²SCAN's energies, in the same gap, has (+1/0) at 1.56 eV; (0/−1) at 1.76 eV; (−1/−3) unsettled at 2.47 eV. Not all of that study's levels are settled.", "At a charge of −3, its 6 nearest O (at first 2.28 Å away) move about 0.05 Å outwards. At a charge of −1, with two unpaired electrons and 90% of the atoms' spin on two Co, its 6 nearest O (at first 2.28 Å away) move about 0.05 Å outwards. At a charge of 0, with one unpaired electron and 64% of the atoms' spin on two Co, its 6 nearest O (at first 2.28 Å away) move about 0.05 Å outwards. At a charge of +1, with two unpaired electrons and 77% of the atoms' spin on three Co and one O, its 6 nearest O (at first 2.28 Å away) move about 0.05 Å outwards.", "At a charge of +1, HSE06 leaves a force of 1.0 eV/Å, net of any in the perfect cell, on an atom, so that state might gain up to some tenths of an eV by relaxing.", "Each charge's spin was chosen at a k-point that splits degenerate levels, and in PBEsol unless another came close there, so a higher one may be the true one. The host's Co may turn high-spin beside a defect, which wasn't sought, so lower states may have been missed."], "on_the_method": {"known_error": "This sort of defect wasn't checked systematically, but donors' levels deeper than 0.1 eV were 0.3 eV from measured ones on average, and anion vacancies' 0.5 eV."}}, "run_times": {"this_property": ["Our DFT code, r²SCAN single point (10 atoms, 100 k-points): 6 s on 4 vCPUs (Intel Xeon).", "Our DFT code, HSE06 single point with band energies (10 atoms, 100 k-points, bands at 9 k-points): 79 s on 16 vCPUs (Intel Xeon).", "Our DFT code, r²SCAN single point with band energies (10 atoms, 180 k-points, bands at 4 k-points): 9 s on 4 vCPUs (Intel Xeon).", "Our DFT code, r²SCAN DFPT Γ-point phonons, permittivity and Born charges with their ground state (10 atoms, 180 k-points, further k-points of its own for the field's response): 33 s on 16 vCPUs (Intel Xeon).", "pydefect, finite-size charge corrections, 38 runs: 2 to 5 s each on 4 vCPUs (AMD EPYC), summing to 99 s.", "Its runs, timed or not, include those on the perfect crystal, and the semilocal search for the defect's structures."]}}